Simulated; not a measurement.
{"series": "Ions by the loss of O from TiOFₙ, in the gas", "what_changes": "the number of F ligands, n", "about": "These values are gathered from the members' own records, and the series may have further members that aren't given here. A pair of members is compared in the methods that have both. The methods disagree on it if two put it in opposite orders, each by more than any stated margin, and it's otherwise too close to tell if one is within that margin. Signs are counted likewise. A percentage is null where the mean size is within the margin. Agreement between methods doesn't show that they're right.", "quantities": [{"quantity": "the threshold at 0 K of dissociative attachment, with the electron on what is lost, in eV", "methods_and_checks": ["A threshold is the least energy that an electron has to bring for the parts at rest, with no barrier or resonance calculated, and a negative one means that the step gives out energy. Single points in PySCF, in a triple-zeta basis with diffuse functions (quadruple zeta for CCSD(T)), on ωB97X-D3(BJ) structures, with a shared spin–orbit shift and, unless the value is vertical, zero-point energy. A member may never have been made. Each ion has the lowest form that any start reached. Other isomers weren't searched for, and may lie lower. Thresholds of attachment aren't checked against measurements."], "members": [{"member": "e⁻ + TiO → Ti + O⁻", "note": "The methods disagree on the spin of Ti: the quintet is lower in r²SCAN-D4, by up to 0.37 eV. The relaxed Ti is taken as the triplet in every method. ωB97M-V is 0.39 eV from CCSD(T) for this value, so the main value is unsure. Its own record has more doubts.", "ωB97M-V": 5.03, "PBE0-D3(BJ)": 5.55, "r²SCAN-D4": 6.17, "B2GP-PLYP-D3(BJ)": 5.48, "CCSD(T)": 5.43}, {"member": "e⁻ + TiOF → TiF + O⁻", "note": "ωB97M-V is 0.40 eV from CCSD(T) for this value, so the main value is unsure. In r²SCAN-D4, TiOF slid away from the electronic state that it started in.", "ωB97M-V": 5.23, "PBE0-D3(BJ)": 5.19, "r²SCAN-D4": 5.44, "B2GP-PLYP-D3(BJ)": 5.57, "CCSD(T)": 5.64}, {"member": "e⁻ + TiOF2 → TiF2 + O⁻", "note": "ωB97M-V is 0.58 eV from CCSD(T) for this value, so the main value is unsure. CCSD(T) is unsure, since its triples move it by 0.78 eV for this value.", "ωB97M-V": 5.03, "PBE0-D3(BJ)": 5.12, "r²SCAN-D4": 5.47, "B2GP-PLYP-D3(BJ)": 5.56, "CCSD(T)": 5.61}], "agreement": {"margin": 0.05, "all methods": {"on_each_member's_sign": {"agree": 3, "disagree": 0}, "on_each_pair's_order": {"agree": 0, "disagree": 2, "too_close_to_tell": 1}}, "PBE0-D3(BJ) against ωB97M-V": {"on_each_member's_sign": {"agree": 3, "disagree": 0}, "on_each_pair's_order": {"agree": 1, "disagree": 1, "too_close_to_tell": 1}, "mean_difference": 0.19, "mean_absolute_difference_as_percent_of_the_mean_size": 4.3, "mean_absolute_difference_in_changes_between_members_as_percent_of_their_mean_size": 280.0}, "r²SCAN-D4 against ωB97M-V": {"on_each_member's_sign": {"agree": 3, "disagree": 0}, "on_each_pair's_order": {"agree": 0, "disagree": 1, "too_close_to_tell": 2}, "mean_difference": 0.597, "mean_absolute_difference_as_percent_of_the_mean_size": 11.7, "mean_absolute_difference_in_changes_between_members_as_percent_of_their_mean_size": 465.0}, "B2GP-PLYP-D3(BJ) against ωB97M-V": {"on_each_member's_sign": {"agree": 3, "disagree": 0}, "on_each_pair's_order": {"agree": 1, "disagree": 0, "too_close_to_tell": 2}, "mean_difference": 0.44, "mean_absolute_difference_as_percent_of_the_mean_size": 8.6, "mean_absolute_difference_in_changes_between_members_as_percent_of_their_mean_size": 95.0}, "CCSD(T) against ωB97M-V": {"on_each_member's_sign": {"agree": 3, "disagree": 0}, "on_each_pair's_order": {"agree": 1, "disagree": 0, "too_close_to_tell": 2}, "mean_difference": 0.463, "mean_absolute_difference_as_percent_of_the_mean_size": 9.1, "mean_absolute_difference_in_changes_between_members_as_percent_of_their_mean_size": 90.0}}}, {"quantity": "the threshold at 0 K of dissociative ionisation, in eV", "methods_and_checks": ["A threshold is the least energy that an electron has to bring for the parts at rest, with no barrier or resonance calculated, and a negative one means that the step gives out energy. Single points in PySCF, in a triple-zeta basis with diffuse functions (quadruple zeta for CCSD(T)), on ωB97X-D3(BJ) structures, with a shared spin–orbit shift and, unless the value is vertical, zero-point energy. A member may never have been made. Each ion has the lowest form that any start reached. Other isomers weren't searched for, and may lie lower. The check that follows covers only the members that are marked as within it. On 16 measured thresholds of dissociative ionisation (of halomethanes, three hydrides and three carbonyls), ωB97M-V is off by a mean of 0.25 eV (2.1%), which passes the limit of 3% that was set beforehand, as do its trends."], "members": [{"member": "e⁻ + TiO → Ti⁺ + O + 2 e⁻", "note": "ωB97M-V is 0.80 eV from CCSD(T) for this value, so the main value is unsure. CCSD(T) is unsure, since its triples move it by 0.90 eV for this value.", "ωB97M-V": 13.1, "PBE0-D3(BJ)": 13.34, "r²SCAN-D4": 13.77, "B2GP-PLYP-D3(BJ)": 13.67, "CCSD(T)": 13.9}, {"member": "e⁻ + TiOF → TiF⁺ + O + 2 e⁻", "note": "ωB97M-V is 0.43 eV from CCSD(T) for this value, so the main value is unsure. CCSD(T) is unsure, since its triples move it by 0.76 eV for this value. Its own record has more doubts.", "ωB97M-V": 13.53, "PBE0-D3(BJ)": 13.55, "r²SCAN-D4": 14.06, "B2GP-PLYP-D3(BJ)": 13.84, "CCSD(T)": 13.95}, {"member": "e⁻ + TiOF2 → TiF2⁺ + O + 2 e⁻", "note": "ωB97M-V is 0.53 eV from CCSD(T) for this value, so the main value is unsure. CCSD(T) is unsure, since its triples move it by 0.81 eV for this value.", "ωB97M-V": 14.35, "PBE0-D3(BJ)": 14.37, "r²SCAN-D4": 14.83, "B2GP-PLYP-D3(BJ)": 14.83, "CCSD(T)": 14.88}], "agreement": {"margin": 0.05, "all methods": {"on_each_member's_sign": {"agree": 3, "disagree": 0}, "on_each_pair's_order": {"agree": 2, "disagree": 0, "too_close_to_tell": 1}}, "PBE0-D3(BJ) against ωB97M-V": {"on_each_member's_sign": {"agree": 3, "disagree": 0}, "on_each_pair's_order": {"agree": 3, "disagree": 0}, "mean_difference": 0.0933, "mean_absolute_difference_as_percent_of_the_mean_size": 0.7, "mean_absolute_difference_in_changes_between_members_as_percent_of_their_mean_size": 17.6}, "r²SCAN-D4 against ωB97M-V": {"on_each_member's_sign": {"agree": 3, "disagree": 0}, "on_each_pair's_order": {"agree": 3, "disagree": 0}, "mean_difference": 0.56, "mean_absolute_difference_as_percent_of_the_mean_size": 4.1, "mean_absolute_difference_in_changes_between_members_as_percent_of_their_mean_size": 15.2}, "B2GP-PLYP-D3(BJ) against ωB97M-V": {"on_each_member's_sign": {"agree": 3, "disagree": 0}, "on_each_pair's_order": {"agree": 3, "disagree": 0}, "mean_difference": 0.453, "mean_absolute_difference_as_percent_of_the_mean_size": 3.3, "mean_absolute_difference_in_changes_between_members_as_percent_of_their_mean_size": 20.8}, "CCSD(T) against ωB97M-V": {"on_each_member's_sign": {"agree": 3, "disagree": 0}, "on_each_pair's_order": {"agree": 2, "disagree": 0, "too_close_to_tell": 1}, "mean_difference": 0.583, "mean_absolute_difference_as_percent_of_the_mean_size": 4.3, "mean_absolute_difference_in_changes_between_members_as_percent_of_their_mean_size": 30.4}}}, {"quantity": "the threshold at 0 K of dissociative attachment, with the electron on what remains, in eV", "methods_and_checks": ["A threshold is the least energy that an electron has to bring for the parts at rest, with no barrier or resonance calculated, and a negative one means that the step gives out energy. Single points in PySCF, in a triple-zeta basis with diffuse functions (quadruple zeta for CCSD(T)), on ωB97X-D3(BJ) structures, with a shared spin–orbit shift and, unless the value is vertical, zero-point energy. A member may never have been made. Each ion has the lowest form that any start reached. Other isomers weren't searched for, and may lie lower. Thresholds of attachment aren't checked against measurements."], "members": [{"member": "e⁻ + TiO → Ti⁻ + O", "note": "ωB97M-V is 0.47 eV from CCSD(T) for this value, so the main value is unsure. CCSD(T) is unsure, since its triples move it by 0.63 eV for this value.", "ωB97M-V": 6.45, "PBE0-D3(BJ)": 6.53, "r²SCAN-D4": 6.83, "B2GP-PLYP-D3(BJ)": 6.97, "CCSD(T)": 6.92}, {"member": "e⁻ + TiOF → TiF⁻ + O", "note": "CCSD(T) is unsure, since its triples move it by 0.65 eV for this value. In r²SCAN-D4, TiOF slid away from the electronic state that it started in.", "ωB97M-V": 5.74, "PBE0-D3(BJ)": 5.75, "r²SCAN-D4": 6.2, "B2GP-PLYP-D3(BJ)": 6.03, "CCSD(T)": 5.94}, {"member": "e⁻ + TiOF2 → TiF2⁻ + O", "note": "ωB97M-V is 0.47 eV from CCSD(T) for this value, so the main value is unsure. CCSD(T) is unsure, since its triples move it by 0.80 eV for this value.", "ωB97M-V": 5.43, "PBE0-D3(BJ)": 5.64, "r²SCAN-D4": 6.12, "B2GP-PLYP-D3(BJ)": 5.95, "CCSD(T)": 5.91}], "agreement": {"margin": 0.05, "all methods": {"on_each_member's_sign": {"agree": 3, "disagree": 0}, "on_each_pair's_order": {"agree": 2, "disagree": 0, "too_close_to_tell": 1}}, "PBE0-D3(BJ) against ωB97M-V": {"on_each_member's_sign": {"agree": 3, "disagree": 0}, "on_each_pair's_order": {"agree": 3, "disagree": 0}, "mean_difference": 0.1, "mean_absolute_difference_as_percent_of_the_mean_size": 1.7, "mean_absolute_difference_in_changes_between_members_as_percent_of_their_mean_size": 19.6}, "r²SCAN-D4 against ωB97M-V": {"on_each_member's_sign": {"agree": 3, "disagree": 0}, "on_each_pair's_order": {"agree": 3, "disagree": 0}, "mean_difference": 0.51, "mean_absolute_difference_as_percent_of_the_mean_size": 8.7, "mean_absolute_difference_in_changes_between_members_as_percent_of_their_mean_size": 30.4}, "B2GP-PLYP-D3(BJ) against ωB97M-V": {"on_each_member's_sign": {"agree": 3, "disagree": 0}, "on_each_pair's_order": {"agree": 3, "disagree": 0}, "mean_difference": 0.443, "mean_absolute_difference_as_percent_of_the_mean_size": 7.5, "mean_absolute_difference_in_changes_between_members_as_percent_of_their_mean_size": 22.5}, "CCSD(T) against ωB97M-V": {"on_each_member's_sign": {"agree": 3, "disagree": 0}, "on_each_pair's_order": {"agree": 2, "disagree": 0, "too_close_to_tell": 1}, "mean_difference": 0.383, "mean_absolute_difference_as_percent_of_the_mean_size": 6.5, "mean_absolute_difference_in_changes_between_members_as_percent_of_their_mean_size": 27.5}}}]}